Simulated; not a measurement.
{"material": "PtGa₂ on InAs(110)", "family": "semiconductors under one contact", "design": {"semiconductor": "InAs", "face": "(110)", "contact": "PtGa2"}, "name": "PtGa₂ on InAs(110)", "semiconductor": "InAs", "semiconductor_face": "(110)", "contact": "PtGa2", "contact_structure": "fluorite type", "contact_space_group": "Fm-3m", "spin": "none, so any magnetic order is left out", "terminating_element": null, "segregated_element": null, "method": "Periodic cells of alternating semiconductor and contact, each with two interfaces and its own orientation of the contact, which takes the strain. The learned potential PET-MAD chose each cell's endings and arrangement. Our DFT code then relaxed all but the semiconductor's middle in r²SCAN (PAW, 480 eV). A barrier joins r²SCAN's Fermi level to the bulk's HSE06 band edges through the electrostatic potential in that middle, with spin–orbit coupling in the valence edge. It and the interface energy are means of the cell's two interfaces. The interface energy is against the bulk semiconductor and the strained contact, whose strain energy is the learned potential's, at the chemical potentials given, which are in the middle of any range that is left free, and against the pure element for any added atoms. That with no reservoir has each cell at the potentials that favour it least, of those that the two crystals allow. A relaxation has settled once its forces are under 0.12 eV/Å and the next step promises under 0.03 eV, or once they are under 0.35 eV/Å and two steps have gained under 0.03 eV.", "check_against_measurements": {"summary": "The calculated electron barriers were compared with 84 published values, for cleanly laid metals and a few silicides on 16 semiconductors, and their difference between two semiconductors under one contact was 0.42 eV off (root mean square), or 0.38 eV without two partly finished cases. Diamond, SiC, GaN and ZnO were then set aside, as their barriers had been 0.6 to 1.2 eV off in separate checks of changing the contact, and on the other eleven it was 0.30 eV off, against 0.58 eV for predicting none, with barriers that were 0.16 eV too low on average, and nearly 0.4 eV on ZnS, ZnTe and CdTe. The difference between two contacts on one III–V crystal was worse than predicting none, and so was that between two nitrides or other such compounds on Si or Ge. On Ge, counting a later comparison, six of the seven contacts that were calculated under 0.35 eV measure 0.49 to 0.60. The ordered alloys, InAs, GaSb, AlSb, AlP, BP, BAs, BeTe, CdSe, the polar faces of CdS, compound contacts on any of these but Si and Ge, hole barriers, interface energies and the effect of changing the face are unchecked.", "properties": {"electron barrier": {"bar": "missed, with an error in a change of 0.42 eV, against a bar of 0.40 and 1.50 for predicting no change, once two partly finished cases are counted", "least_change_taken_as_resolved": "0.45 eV"}}, "failed": {"a barrier's change between two contacts on one III–V crystal": "an error in a change of 0.22 eV, against a bar of 0.40 and 0.17 for predicting no change", "a barrier's change between two nitrides or other such compounds on Si or Ge": "an error in a change of 0.36 eV, against a bar of 0.40 and 0.26 for predicting no change"}}, "notes": ["arsenic's chemical potential is against its layers as r²SCAN relaxed them, which lie much further apart than in grey arsenic", "every interface is clean and at 0 K; the search lets the outer 3 to 4 Å of each crystal mix, which for a reactive metal can take up most or all of the contact, as that may be only 11 Å thick", "the search is short and can miss the lowest arrangement, and the barriers have no image lowering or band bending", "the k-mesh is shifted to leave out the zone's centre, so states at a band's very edge aren't sampled; a negative barrier means that the Fermi level lies in the band, and its size is rough", "VASP supplied the band edges' small steps from the k-mesh to the true extrema, and the spin–orbit shift"], "caution": "Some of these results are doubtful; see the notes after them.", "electron_barrier_eV": -0.34, "hole_barrier_eV": 0.59, "hse06_band_gap_eV": 0.25, "interface_energy_J_per_m2": 0.72, "interface_energy_with_no_reservoir_J_per_m2": 0.96, "values_are": "means over the cells", "cells_without_a_result": 0, "barrier_standard_error_eV": 0.07, "barrier_standard_error_is": "from the 0.14 eV by which such a contact's cells usually scatter", "chemical_potentials_against_the_elements_eV": {"In": -0.39, "As": -0.39, "Pt": -0.95, "Ga": -0.47}, "cells": [{"contact_face": "(110)", "contact_strains_percent": [2.9, 2.9], "area_angstrom2": 52.8, "formula": "As24Ga27In25Pt14", "electron_barrier_eV": -0.31, "hole_barrier_eV": 0.56, "interface_energy_J_per_m2": 0.49, "k_mesh": [4, 4, 1], "largest_force_eV_per_angstrom": 0.071, "relaxation_settled": true, "thickest_mixed_layer_angstrom": 0.0, "contact_atoms": 41, "contact_atoms_over_3.6_angstrom_from_the_semiconductors": 27, "structure_from_the_learned_potential": {"lattice_angstrom": [[4.319, 6.108, 0.0], [-4.319, 6.108, 0.0], [-2.169, 2.892, 40.17]], "species": ["Ga", "Ga", "Pt", "Pt", "Ga", "Ga", "Ga", "Ga", "Pt", "Pt", "Ga", "In", "As", "In", "In", "As", "As", "As", "In", "In", "As", "In", "In", "As", "In", "As", "In", "As", "In", "As", "In", "As", "In", "As", "In", "As", "In", "As", "In", "As", "In", "As", "In", "As", "In", "As", "In", "As", "In", "In", "As", "As", "In", "In", "As", "As", "As", "As", "In", "In", "Ga", "Ga", "Pt", "Pt", "Ga", "Ga", "Ga", "Ga", "Pt", "Pt", "Ga", "Ga", "Ga", "Ga", "Ga", "Ga", "Pt", "Pt", "Ga", "Ga", "Ga", "Ga", "Pt", "Pt", "Ga", "Ga", "Ga", "Ga", "Pt", "Pt"], "cartesian_positions_angstrom": [[4.324, 6.099, -16.258], [0.014, 6.099, -16.259], [-2.152, 7.462, -16.192], [2.167, 7.487, -16.134], [0.012, 8.956, -16.09], [0.006, 2.848, -16.091], [2.168, 5.83, -14.255], [-2.152, 5.845, -14.259], [0.046, 10.666, -14.217], [-0.03, 4.559, -14.218], [2.172, 9.121, -14.081], [-2.15, 9.034, -13.911], [2.17, 7.719, -11.984], [4.294, 6.042, -11.933], [0.044, 6.043, -11.935], [-2.15, 7.563, -11.746], [0.021, 4.588, -9.734], [-0.008, 10.695, -9.733], [-2.155, 3.073, -9.734], [2.164, 3.064, -9.631], [2.162, 7.643, -7.582], [0.012, 6.103, -7.551], [4.311, 6.104, -7.55], [-2.157, 7.606, -7.529], [-2.16, 9.162, -5.399], [0.0, 10.689, -5.399], [-2.16, 3.054, -5.399], [0.0, 4.581, -5.399], [-4.319, 6.108, -3.239], [-2.16, 7.635, -3.239], [0.0, 6.108, -3.239], [2.16, 7.635, -3.239], [2.16, 3.054, -1.08], [0.0, 10.689, -1.08], [-2.16, 3.054, -1.08], [0.0, 4.581, -1.08], [-4.319, 6.108, 1.08], [-2.16, 7.635, 1.08], [0.0, 6.108, 1.08], [2.16, 7.635, 1.08], [-2.16, 9.162, 3.239], [0.0, 10.689, 3.239], [-2.16, 3.054, 3.239], [0.0, 4.581, 3.239], [-4.319, 6.108, 5.399], [-2.16, 7.635, 5.399], [0.0, 6.108, 5.399], [2.16, 7.635, 5.399], [2.154, 9.161, 7.544], [-2.164, 9.162, 7.544], [-0.004, 10.684, 7.563], [-0.004, 4.576, 7.562], [-0.007, 6.123, 9.696], [-0.008, 0.015, 9.696], [2.153, 7.648, 9.725], [-2.166, 7.647, 9.725], [-0.009, 4.618, 11.911], [-0.009, 10.727, 11.91], [-2.168, 9.112, 11.913], [2.152, 9.112, 11.913], [-0.001, 12.04, 14.015], [-0.001, 5.932, 14.015], [2.156, 7.436, 14.088], [-2.163, 7.436, 14.088], [-0.004, 2.614, 14.127], [-0.004, 8.722, 14.127], [-2.163, 5.728, 15.95], [2.157, 5.728, 15.95], [-0.004, 4.263, 16.023], [-0.004, 10.371, 16.022], [2.157, 8.99, 16.118], [-2.161, 8.99, 16.118], [-0.002, 11.978, 18.016], [-0.001, 5.873, 18.012], [-0.003, 2.625, 18.031], [-0.003, 8.736, 18.033], [-2.164, 7.292, 18.023], [2.155, 7.293, 18.023], [-2.16, 8.923, 20.009], [2.156, 8.923, 20.009], [2.157, 5.672, 20.016], [-2.164, 5.672, 20.016], [-0.005, 10.353, 20.016], [-0.005, 4.246, 20.009], [-0.001, 11.969, 22.022], [-0.001, 5.87, 22.01], [-0.003, 2.617, 21.976], [-0.003, 8.745, 22.003], [-2.162, 7.297, 22.004], [2.153, 7.297, 22.005]]}, "structure_relaxed_in_r2scan": {"lattice_angstrom": [[4.319, 6.108, 0.0], [-4.319, 6.108, 0.0], [-2.173, 2.823, 40.312]], "species": ["Ga", "Ga", "Pt", "Pt", "Ga", "Ga", "Ga", "Ga", "Pt", "Pt", "Ga", "In", "As", "In", "In", "As", "As", "As", "In", "In", "As", "In", "In", "As", "In", "As", "In", "As", "In", "As", "In", "As", "In", "As", "In", "As", "In", "As", "In", "As", "In", "As", "In", "As", "In", "As", "In", "As", "In", "In", "As", "As", "In", "In", "As", "As", "As", "As", "In", "In", "Ga", "Ga", "Pt", "Pt", "Ga", "Ga", "Ga", "Ga", "Pt", "Pt", "Ga", "Ga", "Ga", "Ga", "Ga", "Ga", "Pt", "Pt", "Ga", "Ga", "Ga", "Ga", "Pt", "Pt", "Ga", "Ga", "Ga", "Ga", "Pt", "Pt"], "cartesian_positions_angstrom": [[4.32, 6.106, -16.244], [0.01, 6.106, -16.244], [-2.154, 7.488, -16.228], [2.164, 7.508, -16.168], [0.012, 8.964, -16.123], [-0.002, 2.856, -16.123], [2.165, 5.799, -14.308], [-2.154, 5.823, -14.304], [0.046, 10.635, -14.199], [-0.035, 4.527, -14.199], [2.165, 9.114, -14.057], [-2.154, 9.021, -13.89], [2.165, 7.722, -11.956], [4.278, 6.034, -11.947], [0.052, 6.034, -11.948], [-2.154, 7.541, -11.722], [0.017, 4.583, -9.724], [-0.011, 10.691, -9.724], [-2.156, 3.071, -9.736], [2.163, 3.059, -9.643], [2.161, 7.648, -7.571], [0.011, 6.103, -7.563], [4.311, 6.103, -7.563], [-2.158, 7.613, -7.523], [-2.16, 9.162, -5.399], [0.0, 10.689, -5.399], [-2.16, 3.054, -5.399], [0.0, 4.581, -5.399], [-4.319, 6.108, -3.239], [-2.16, 7.635, -3.239], [0.0, 6.108, -3.239], [2.16, 7.635, -3.239], [2.16, 3.054, -1.08], [0.0, 10.689, -1.08], [-2.16, 3.054, -1.08], [0.0, 4.581, -1.08], [-4.319, 6.108, 1.08], [-2.16, 7.635, 1.08], [0.0, 6.108, 1.08], [2.16, 7.635, 1.08], [-2.16, 9.162, 3.239], [0.0, 10.689, 3.239], [-2.16, 3.054, 3.239], [0.0, 4.581, 3.239], [-4.319, 6.108, 5.399], [-2.16, 7.635, 5.399], [0.0, 6.108, 5.399], [2.16, 7.635, 5.399], [2.156, 9.172, 7.549], [-2.164, 9.172, 7.549], [-0.004, 10.698, 7.549], [-0.004, 4.59, 7.55], [-0.006, 6.141, 9.687], [-0.007, 0.033, 9.685], [2.153, 7.662, 9.708], [-2.166, 7.662, 9.708], [-0.008, 4.641, 11.858], [-0.008, 10.747, 11.855], [-2.168, 9.131, 11.907], [2.151, 9.131, 11.907], [-0.006, 12.023, 13.977], [-0.006, 5.916, 13.98], [2.153, 7.395, 14.019], [-2.166, 7.395, 14.019], [-0.007, 2.567, 14.124], [-0.007, 8.676, 14.124], [-2.166, 5.715, 15.937], [2.154, 5.715, 15.938], [-0.006, 4.256, 15.998], [-0.006, 10.366, 15.997], [2.152, 8.979, 16.066], [-2.164, 8.979, 16.066], [-0.006, 11.953, 18.001], [-0.006, 5.852, 17.996], [-0.006, 2.647, 18.04], [-0.006, 8.764, 18.045], [-2.164, 7.31, 17.988], [2.153, 7.31, 17.988], [-2.164, 8.866, 20.069], [2.151, 8.866, 20.069], [2.155, 5.726, 20.054], [-2.166, 5.726, 20.054], [-0.006, 10.365, 20.059], [-0.006, 4.256, 20.039], [-0.006, 11.93, 22.134], [-0.007, 5.828, 22.113], [-0.006, 2.632, 22.038], [-0.006, 8.753, 22.068], [-2.165, 7.283, 22.133], [2.153, 7.283, 22.133]]}}, {"contact_face": "(100)", "contact_strains_percent": [2.9, -3.0], "area_angstrom2": 105.5, "formula": "As57Ga49In57Pt30", "electron_barrier_eV": -0.3, "hole_barrier_eV": 0.55, "interface_energy_J_per_m2": 0.79, "k_mesh": [4, 2, 1], "largest_force_eV_per_angstrom": 0.078, "relaxation_settled": true, "thickest_mixed_layer_angstrom": 0.1, "contact_atoms": 79, "contact_atoms_over_3.6_angstrom_from_the_semiconductors": 44, "structure_from_the_learned_potential": {"lattice_angstrom": [[8.638, 0.0, 0.0], [0.0, 12.216, 0.0], [-2.005, 5.411, 43.492]], "species": ["Pt", "Pt", "Pt", "Pt", "Pt", "Pt", "Ga", "Ga", "Ga", "Ga", "Ga", "Ga", "Ga", "Ga", "Ga", "Ga", "Ga", "Ga", "Pt", "Pt", "Pt", "Pt", "Pt", "Pt", "In", "As", "In", "As", "As", "As", "As", "In", "In", "As", "As", "As", "In", "In", "In", "In", "As", "In", "In", "As", "As", "In", "As", "As", "In", "As", "As", "In", "In", "As", "In", "In", "As", "In", "As", "In", "As", "In", "As", "In", "As", "In", "As", "In", "As", "In", "As", "In", "As", "In", "As", "In", "As", "In", "As", "In", "As", "In", "As", "In", "As", "In", "As", "In", "As", "In", "As", "In", "As", "In", "As", "In", "As", "In", "As", "In", "As", "In", "As", "In", "As", "In", "In", "As", "As", "In", "In", "As", "As", "In", "In", "As", "As", "As", "As", "In", "In", "In", "In", "In", "In", "As", "As", "As", "As", "As", "In", "As", "In", "As", "As", "In", "In", "In", "Ga", "Pt", "Pt", "Pt", "Pt", "Pt", "Pt", "Ga", "Ga", "Ga", "Ga", "Ga", "Ga", "Ga", "Ga", "Ga", "Ga", "Ga", "Ga", "Pt", "Pt", "Pt", "Pt", "Pt", "Pt", "Ga", "Ga", "Ga", "Ga", "Ga", "Ga", "Ga", "Ga", "Ga", "Ga", "Ga", "Ga", "Pt", "Pt", "Pt", "Pt", "Pt", "Pt", "Ga", "Ga", "Ga", "Ga", "Ga", "Ga", "Ga", "Ga", "Ga", "Ga", "Ga", "Ga"], "cartesian_positions_angstrom": [[6.49, 2.114, -19.004], [2.17, 2.158, -18.949], [6.49, 6.304, -18.695], [6.493, 10.418, -18.534], [2.172, 6.297, -18.624], [2.174, 10.401, -18.461], [4.342, 2.22, -17.553], [8.638, 2.221, -17.552], [4.344, 6.259, -17.256], [8.638, 6.258, -17.255], [8.648, 10.346, -17.048], [4.337, 10.348, -17.048], [2.176, 0.3, -17.132], [6.496, 0.276, -17.139], [6.491, 8.304, -17.111], [2.17, 4.135, -17.249], [6.492, 4.14, -17.268], [2.172, 8.277, -16.967], [8.649, 0.413, -15.812], [4.343, 0.415, -15.811], [4.38, 4.089, -15.872], [8.598, 4.087, -15.867], [8.553, 8.213, -15.633], [4.428, 8.214, -15.634], [6.49, 2.237, -14.767], [2.17, 4.385, -14.585], [2.174, 1.759, -14.488], [5.199, 6.01, -14.452], [7.78, 6.011, -14.454], [0.056, 10.78, -14.115], [4.294, 10.781, -14.115], [2.175, 9.047, -14.054], [6.493, 9.224, -13.904], [6.49, 1.509, -12.084], [2.172, 1.301, -11.874], [2.168, 7.63, -11.85], [4.42, 6.256, -11.855], [8.552, 6.253, -11.854], [4.402, 12.127, -11.731], [8.577, 12.127, -11.73], [6.488, 7.875, -11.641], [2.167, 3.057, -9.858], [6.484, 2.999, -9.852], [4.342, 4.558, -9.83], [8.628, 4.556, -9.829], [2.166, 9.134, -9.67], [0.02, 10.668, -9.571], [4.312, 10.669, -9.571], [6.484, 9.234, -9.445], [2.163, 1.609, -7.608], [6.481, 1.566, -7.605], [4.309, 6.044, -7.595], [0.019, 6.044, -7.595], [2.165, 7.584, -7.546], [0.023, 0.073, -7.499], [4.301, 0.073, -7.499], [6.484, 7.539, -7.477], [2.16, 3.054, -5.399], [0.0, 10.689, -5.399], [2.16, 9.162, -5.399], [0.0, 4.581, -5.399], [6.478, 3.054, -5.399], [4.319, 10.689, -5.399], [6.478, 9.162, -5.399], [4.319, 4.581, -5.399], [4.319, 6.108, -3.239], [2.16, 1.527, -3.239], [4.319, 12.216, -3.239], [2.16, 7.635, -3.239], [0.0, 6.108, -3.239], [6.478, 1.527, -3.239], [0.0, 12.216, -3.239], [6.478, 7.635, -3.239], [6.478, 9.162, -1.08], [4.319, 4.581, -1.08], [6.478, 3.054, -1.08], [4.319, 10.689, -1.08], [2.16, 9.162, -1.08], [0.0, 4.581, -1.08], [2.16, 3.054, -1.08], [0.0, 10.689, -1.08], [0.0, 0.0, 1.08], [6.478, 7.635, 1.08], [0.0, 6.108, 1.08], [6.478, 1.527, 1.08], [4.319, 0.0, 1.08], [2.16, 7.635, 1.08], [4.319, 6.108, 1.08], [2.16, 1.527, 1.08], [2.16, 3.054, 3.239], [0.0, 10.689, 3.239], [2.16, 9.162, 3.239], [0.0, 4.581, 3.239], [6.478, 3.054, 3.239], [4.319, 10.689, 3.239], [6.478, 9.162, 3.239], [4.319, 4.581, 3.239], [4.319, 6.108, 5.399], [2.16, 1.527, 5.399], [4.319, 0.0, 5.399], [2.16, 7.635, 5.399], [0.0, 6.108, 5.399], [6.478, 1.527, 5.399], [0.0, 0.0, 5.399], [6.478, 7.635, 5.399], [2.152, 9.236, 7.508], [6.456, 9.229, 7.511], [0.012, 4.543, 7.536], [4.332, 4.536, 7.535], [6.496, 3.016, 7.552], [2.173, 3.018, 7.556], [8.624, 10.738, 7.609], [4.309, 10.755, 7.62], [8.596, 6.193, 9.574], [4.268, 6.155, 9.595], [2.13, 7.663, 9.632], [6.427, 7.654, 9.637], [2.19, 1.484, 9.736], [6.524, 1.507, 9.737], [0.034, 12.168, 9.868], [4.369, 12.188, 9.89], [6.369, 3.247, 11.686], [6.528, 9.094, 11.827], [2.221, 9.095, 11.827], [1.938, 3.172, 11.701], [8.539, 4.802, 11.804], [4.194, 4.738, 11.821], [0.05, 10.59, 12.044], [4.369, 10.61, 12.069], [5.399, 1.727, 13.755], [4.553, 6.197, 14.054], [0.806, 1.773, 13.884], [0.233, 6.153, 14.081], [6.69, 7.818, 14.276], [2.354, 7.83, 14.287], [3.257, 3.146, 14.495], [0.096, 11.264, 14.679], [4.416, 11.262, 14.724], [7.418, 3.111, 14.602], [6.809, 5.319, 15.757], [2.477, 5.427, 15.789], [2.303, 9.737, 15.955], [6.632, 9.714, 15.957], [6.555, 0.851, 15.82], [2.206, 0.887, 15.847], [4.625, 5.403, 17.161], [0.292, 5.404, 17.165], [0.159, 9.556, 17.342], [4.485, 9.545, 17.346], [6.659, 7.463, 17.274], [4.38, 1.152, 17.21], [0.049, 1.168, 17.218], [2.339, 7.518, 17.308], [6.611, 3.186, 17.178], [2.284, 3.234, 17.178], [2.344, 11.465, 17.744], [6.66, 11.457, 17.74], [0.168, 7.429, 18.748], [4.493, 7.421, 18.752], [0.164, 3.287, 18.597], [4.489, 3.278, 18.589], [4.514, 11.575, 19.099], [0.194, 11.58, 19.096], [6.671, 11.732, 20.486], [6.651, 7.427, 20.23], [6.651, 3.372, 19.979], [2.352, 11.731, 20.489], [2.331, 7.426, 20.235], [2.337, 3.372, 19.974], [4.496, 1.503, 20.483], [4.485, 9.394, 20.39], [4.486, 5.318, 20.219], [0.178, 1.506, 20.49], [0.169, 9.398, 20.383], [0.168, 5.327, 20.224], [2.322, 9.551, 21.811], [2.313, 5.246, 21.682], [2.326, 1.677, 21.902], [6.648, 9.552, 21.808], [6.651, 5.249, 21.683], [6.658, 1.674, 21.903], [4.488, 9.719, 23.22], [4.484, 5.404, 23.074], [4.492, 1.593, 23.325], [0.167, 9.744, 23.22], [0.166, 5.427, 23.133], [0.173, 1.578, 23.38], [2.313, 11.71, 23.344], [2.313, 7.381, 23.137], [2.306, 3.557, 23.607], [6.662, 11.708, 23.345], [6.66, 7.383, 23.136], [6.67, 3.556, 23.606]]}, "structure_relaxed_in_r2scan": {"lattice_angstrom": [[8.638, 0.0, 0.0], [0.0, 12.216, 0.0], [-2.019, 5.368, 43.477]], "species": ["Pt", "Pt", "Pt", "Pt", "Pt", "Pt", "Ga", "Ga", "Ga", "Ga", "Ga", "Ga", "Ga", "Ga", "Ga", "Ga", "Ga", "Ga", "Pt", "Pt", "Pt", "Pt", "Pt", "Pt", "In", "As", "In", "As", "As", "As", "As", "In", "In", "As", "As", "As", "In", "In", "In", "In", "As", "In", "In", "As", "As", "In", "As", "As", "In", "As", "As", "In", "In", "As", "In", "In", "As", "In", "As", "In", "As", "In", "As", "In", "As", "In", "As", "In", "As", "In", "As", "In", "As", "In", "As", "In", "As", "In", "As", "In", "As", "In", "As", "In", "As", "In", "As", "In", "As", "In", "As", "In", "As", "In", "As", "In", "As", "In", "As", "In", "As", "In", "As", "In", "As", "In", "In", "As", "As", "In", "In", "As", "As", "In", "In", "As", "As", "As", "As", "In", "In", "In", "In", "In", "In", "As", "As", "As", "As", "As", "In", "As", "In", "As", "As", "In", "In", "In", "Ga", "Pt", "Pt", "Pt", "Pt", "Pt", "Pt", "Ga", "Ga", "Ga", "Ga", "Ga", "Ga", "Ga", "Ga", "Ga", "Ga", "Ga", "Ga", "Pt", "Pt", "Pt", "Pt", "Pt", "Pt", "Ga", "Ga", "Ga", "Ga", "Ga", "Ga", "Ga", "Ga", "Ga", "Ga", "Ga", "Ga", "Pt", "Pt", "Pt", "Pt", "Pt", "Pt", "Ga", "Ga", "Ga", "Ga", "Ga", "Ga", "Ga", "Ga", "Ga", "Ga", "Ga", "Ga"], "cartesian_positions_angstrom": [[6.497, 2.111, -18.943], [2.18, 2.145, -18.921], [6.501, 6.281, -18.763], [6.5, 10.41, -18.548], [2.181, 6.284, -18.688], [2.182, 10.37, -18.512], [4.336, 2.22, -17.465], [8.658, 2.224, -17.464], [4.351, 6.267, -17.318], [8.648, 6.266, -17.321], [8.67, 10.268, -17.103], [4.33, 10.269, -17.104], [2.174, 0.278, -17.156], [6.494, 0.265, -17.141], [6.49, 8.284, -17.152], [2.17, 4.138, -17.252], [6.488, 4.134, -17.291], [2.172, 8.255, -16.997], [8.66, 0.321, -15.829], [4.329, 0.319, -15.828], [4.371, 4.173, -15.89], [8.606, 4.18, -15.891], [8.544, 8.152, -15.663], [4.433, 8.157, -15.66], [6.486, 2.238, -14.798], [2.172, 4.388, -14.544], [2.174, 1.754, -14.5], [5.188, 5.987, -14.422], [7.779, 5.989, -14.422], [0.056, 10.754, -14.071], [4.276, 10.745, -14.078], [2.163, 9.018, -14.075], [6.49, 9.214, -13.924], [6.484, 1.539, -12.062], [2.168, 1.301, -11.859], [2.164, 7.658, -11.817], [4.404, 6.269, -11.868], [8.564, 6.268, -11.869], [4.406, 12.13, -11.756], [8.565, 12.135, -11.753], [6.484, 7.88, -11.637], [2.166, 3.063, -9.882], [6.484, 3.013, -9.85], [4.339, 4.574, -9.827], [8.629, 4.572, -9.828], [2.165, 9.168, -9.671], [0.015, 10.695, -9.571], [4.315, 10.694, -9.571], [6.484, 9.252, -9.457], [2.162, 1.624, -7.608], [6.481, 1.576, -7.596], [4.306, 6.052, -7.604], [0.021, 6.051, -7.604], [2.163, 7.602, -7.543], [0.025, 0.084, -7.502], [4.299, 0.084, -7.503], [6.482, 7.55, -7.48], [2.16, 3.054, -5.399], [0.0, 10.689, -5.399], [2.16, 9.162, -5.399], [0.0, 4.581, -5.399], [6.478, 3.054, -5.399], [4.319, 10.689, -5.399], [6.478, 9.162, -5.399], [4.319, 4.581, -5.399], [4.319, 6.108, -3.239], [2.16, 1.527, -3.239], [4.319, 12.216, -3.239], [2.16, 7.635, -3.239], [0.0, 6.108, -3.239], [6.478, 1.527, -3.239], [0.0, 12.216, -3.239], [6.478, 7.635, -3.239], [6.478, 9.162, -1.08], [4.319, 4.581, -1.08], [6.478, 3.054, -1.08], [4.319, 10.689, -1.08], [2.16, 9.162, -1.08], [0.0, 4.581, -1.08], [2.16, 3.054, -1.08], [0.0, 10.689, -1.08], [0.0, 0.0, 1.08], [6.478, 7.635, 1.08], [0.0, 6.108, 1.08], [6.478, 1.527, 1.08], [4.319, 0.0, 1.08], [2.16, 7.635, 1.08], [4.319, 6.108, 1.08], [2.16, 1.527, 1.08], [2.16, 3.054, 3.239], [0.0, 10.689, 3.239], [2.16, 9.162, 3.239], [0.0, 4.581, 3.239], [6.478, 3.054, 3.239], [4.319, 10.689, 3.239], [6.478, 9.162, 3.239], [4.319, 4.581, 3.239], [4.319, 6.108, 5.399], [2.16, 1.527, 5.399], [4.319, 0.0, 5.399], [2.16, 7.635, 5.399], [0.0, 6.108, 5.399], [6.478, 1.527, 5.399], [0.0, 0.0, 5.399], [6.478, 7.635, 5.399], [2.155, 9.246, 7.511], [6.462, 9.239, 7.514], [0.008, 4.553, 7.532], [4.328, 4.547, 7.528], [6.491, 3.02, 7.565], [2.17, 3.023, 7.568], [8.627, 10.754, 7.61], [4.313, 10.768, 7.618], [8.612, 6.209, 9.578], [4.287, 6.178, 9.593], [2.143, 7.684, 9.623], [6.444, 7.68, 9.631], [2.193, 1.498, 9.739], [6.522, 1.525, 9.748], [0.032, 12.183, 9.888], [4.372, 12.196, 9.905], [6.386, 3.269, 11.724], [6.508, 9.11, 11.843], [2.199, 9.113, 11.83], [1.969, 3.188, 11.731], [8.555, 4.813, 11.783], [4.207, 4.756, 11.789], [0.031, 10.617, 12.053], [4.347, 10.634, 12.071], [5.4, 1.727, 13.732], [4.533, 6.198, 14.05], [0.832, 1.788, 13.859], [0.233, 6.146, 14.088], [6.672, 7.8, 14.238], [2.336, 7.83, 14.238], [3.265, 3.138, 14.531], [0.072, 11.296, 14.739], [4.401, 11.268, 14.78], [7.422, 3.086, 14.635], [6.824, 5.306, 15.77], [2.488, 5.421, 15.814], [2.275, 9.662, 15.977], [6.611, 9.63, 15.984], [6.533, 0.909, 15.866], [2.185, 0.964, 15.9], [4.64, 5.354, 17.165], [0.301, 5.352, 17.18], [0.139, 9.585, 17.364], [4.459, 9.578, 17.373], [6.662, 7.425, 17.284], [4.364, 1.184, 17.251], [0.026, 1.199, 17.26], [2.338, 7.487, 17.318], [6.642, 3.215, 17.237], [2.312, 3.27, 17.245], [2.335, 11.459, 17.691], [6.645, 11.442, 17.692], [0.172, 7.422, 18.75], [4.501, 7.411, 18.734], [0.183, 3.3, 18.682], [4.512, 3.301, 18.655], [4.496, 11.558, 19.101], [0.18, 11.575, 19.096], [6.658, 11.713, 20.437], [6.649, 7.443, 20.19], [6.662, 3.352, 20.084], [2.34, 11.706, 20.442], [2.342, 7.441, 20.195], [2.355, 3.356, 20.079], [4.496, 1.468, 20.471], [4.486, 9.386, 20.372], [4.487, 5.327, 20.236], [0.177, 1.474, 20.502], [0.172, 9.401, 20.371], [0.172, 5.339, 20.25], [2.327, 9.516, 21.762], [2.326, 5.349, 21.671], [2.336, 1.577, 21.93], [6.65, 9.517, 21.753], [6.648, 5.349, 21.669], [6.653, 1.574, 21.935], [4.49, 9.625, 23.182], [4.486, 5.4, 23.102], [4.491, 1.555, 23.322], [0.165, 9.66, 23.197], [0.165, 5.41, 23.148], [0.172, 1.529, 23.36], [2.309, 11.615, 23.305], [2.318, 7.413, 23.187], [2.31, 3.553, 23.52], [6.659, 11.612, 23.304], [6.645, 7.414, 23.185], [6.654, 3.551, 23.521]]}}, {"contact_face": "(110)", "contact_strains_percent": [2.9, 2.9], "area_angstrom2": 79.1, "formula": "As36Ga41In37Pt21", "electron_barrier_eV": -0.42, "hole_barrier_eV": 0.67, "interface_energy_J_per_m2": 0.79, "k_mesh": [4, 4, 1], "largest_force_eV_per_angstrom": 0.068, "relaxation_settled": true, "thickest_mixed_layer_angstrom": 0.0, "contact_atoms": 62, "contact_atoms_over_3.6_angstrom_from_the_semiconductors": 42, "structure_from_the_learned_potential": {"lattice_angstrom": [[4.319, 6.108, 0.0], [-8.638, 6.108, 0.0], [2.111, -3.125, 40.399]], "species": ["Ga", "Pt", "Pt", "Ga", "Ga", "Ga", "Ga", "Pt", "Ga", "Ga", "Ga", "Ga", "Pt", "Ga", "Ga", "Pt", "Pt", "Ga", "As", "As", "In", "As", "In", "In", "In", "As", "As", "In", "In", "As", "As", "As", "As", "In", "In", "In", "In", "As", "In", "As", "In", "As", "In", "As", "In", "As", "In", "As", "In", "As", "In", "As", "In", "As", "In", "As", "In", "As", "In", "As", "In", "As", "In", "As", "In", "As", "In", "As", "In", "As", "In", "As", "In", "In", "In", "As", "As", "As", "As", "In", "In", "As", "As", "In", "In", "In", "In", "As", "As", "As", "In", "Ga", "Pt", "Pt", "Ga", "Ga", "Pt", "Ga", "Ga", "Ga", "Pt", "Ga", "Ga", "Ga", "Ga", "Pt", "Ga", "Pt", "Ga", "Ga", "Ga", "Ga", "Ga", "Ga", "Pt", "Pt", "Pt", "Ga", "Ga", "Ga", "Ga", "Ga", "Ga", "Pt", "Pt", "Pt", "Ga", "Ga", "Ga", "Ga", "Ga", "Ga", "Pt", "Pt", "Pt"], "cartesian_positions_angstrom": [[1.448, 5.216, -16.204], [-3.789, 5.703, -16.267], [-2.28, 1.626, -16.228], [-1.698, 4.121, -16.223], [-3.076, 8.192, -16.204], [4.117, 6.178, -16.152], [-4.459, 3.17, -16.191], [-5.197, 9.706, -15.998], [-5.906, 7.211, -16.08], [-2.188, 6.159, -14.354], [-3.535, 10.266, -14.225], [0.535, 7.244, -14.296], [-0.119, 4.702, -14.265], [-0.83, 2.248, -14.178], [-5.162, 5.042, -14.192], [-1.58, 8.687, -14.166], [-7.439, 6.618, -14.12], [1.889, 3.158, -14.014], [-6.288, 7.81, -11.998], [-2.183, 1.567, -12.014], [-4.156, 6.16, -11.91], [-1.946, 7.672, -11.882], [-0.005, 0.059, -11.784], [0.042, 5.831, -11.804], [-2.227, 3.036, -9.775], [-4.307, 4.648, -9.744], [-4.318, 10.682, -9.718], [-2.124, 9.212, -9.722], [-6.485, 9.135, -9.675], [-0.014, 4.487, -9.602], [2.153, 7.643, -7.594], [-2.148, 7.664, -7.577], [-6.456, 7.601, -7.549], [4.31, 6.118, -7.538], [-4.28, 6.109, -7.536], [-0.003, 6.134, -7.512], [-2.16, 9.162, -5.399], [-4.319, 4.581, -5.399], [-6.478, 9.162, -5.399], [-4.319, 10.689, -5.399], [-2.16, 3.054, -5.399], [0.0, 4.581, -5.399], [-4.319, 6.108, -3.239], [-2.16, 7.635, -3.239], [-8.638, 6.108, -3.239], [-6.478, 7.635, -3.239], [0.0, 6.108, -3.239], [-2.16, 1.527, -3.239], [-2.16, 9.162, -1.08], [-4.319, 4.581, -1.08], [-6.478, 9.162, -1.08], [-4.319, 10.689, -1.08], [-2.16, 3.054, -1.08], [0.0, 4.581, -1.08], [-4.319, 6.108, 1.08], [-2.16, 7.635, 1.08], [-8.638, 6.108, 1.08], [-6.478, 7.635, 1.08], [0.0, 6.108, 1.08], [-2.16, 1.527, 1.08], [-2.16, 9.162, 3.239], [-4.319, 4.581, 3.239], [-6.478, 9.162, 3.239], [-4.319, 10.689, 3.239], [-2.16, 3.054, 3.239], [0.0, 4.581, 3.239], [-4.319, 6.108, 5.399], [-2.16, 7.635, 5.399], [-8.638, 6.108, 5.399], [-6.478, 7.635, 5.399], [0.0, 6.108, 5.399], [-2.16, 1.527, 5.399], [2.153, 3.08, 7.516], [-2.132, 3.064, 7.524], [-2.179, 9.177, 7.535], [-4.309, 4.555, 7.558], [0.005, 4.608, 7.574], [-4.332, 10.706, 7.602], [-6.506, 7.571, 9.629], [0.008, 6.171, 9.7], [-4.347, 6.103, 9.677], [-2.153, 1.576, 9.714], [-2.18, 7.64, 9.721], [4.265, 6.083, 9.796], [-2.071, 3.165, 11.795], [-2.191, 9.22, 11.796], [-6.413, 8.898, 11.848], [0.213, 4.662, 11.87], [-4.196, 4.74, 11.997], [-4.352, 10.731, 12.037], [-0.308, 2.879, 14.141], [-4.616, 6.138, 14.077], [0.521, 5.631, 14.192], [-0.994, 9.623, 14.164], [-7.356, 5.239, 14.225], [1.202, 8.1, 14.287], [-6.603, 7.675, 14.294], [-1.459, 7.166, 14.246], [2.568, 4.116, 14.403], [-3.797, 4.111, 16.151], [-3.069, 6.595, 16.057], [1.951, 6.172, 16.249], [-0.937, 5.065, 16.241], [-2.409, 9.18, 16.195], [0.445, 1.016, 16.289], [-4.496, 10.735, 16.27], [-5.081, 8.203, 16.261], [-1.71, 2.578, 16.436], [-2.95, 11.267, 18.242], [-0.043, 3.093, 18.286], [-1.642, 7.158, 18.148], [2.602, 4.102, 18.249], [1.06, 8.102, 18.324], [-4.519, 6.081, 18.175], [0.489, 5.616, 18.319], [-0.928, 9.689, 18.246], [-6.606, 7.66, 18.234], [2.112, 6.153, 20.237], [-3.716, 4.137, 20.229], [-5.128, 8.205, 20.244], [-1.079, 5.069, 20.235], [-2.441, 9.126, 20.229], [0.49, 1.015, 20.234], [-3.084, 6.646, 20.233], [-4.476, 10.716, 20.233], [-1.63, 2.549, 20.222], [-1.634, 7.161, 22.307], [-2.934, 11.259, 22.211], [-0.078, 3.091, 22.187], [-4.527, 6.074, 22.284], [2.587, 4.093, 22.206], [1.115, 8.114, 22.191], [-6.624, 7.657, 22.247], [0.491, 5.62, 22.151], [-0.913, 9.677, 22.21]]}, "structure_relaxed_in_r2scan": {"lattice_angstrom": [[4.319, 6.108, 0.0], [-8.638, 6.108, 0.0], [2.121, -3.123, 40.388]], "species": ["Ga", "Pt", "Pt", "Ga", "Ga", "Ga", "Ga", "Pt", "Ga", "Ga", "Ga", "Ga", "Pt", "Ga", "Ga", "Pt", "Pt", "Ga", "As", "As", "In", "As", "In", "In", "In", "As", "As", "In", "In", "As", "As", "As", "As", "In", "In", "In", "In", "As", "In", "As", "In", "As", "In", "As", "In", "As", "In", "As", "In", "As", "In", "As", "In", "As", "In", "As", "In", "As", "In", "As", "In", "As", "In", "As", "In", "As", "In", "As", "In", "As", "In", "As", "In", "In", "In", "As", "As", "As", "As", "In", "In", "As", "As", "In", "In", "In", "In", "As", "As", "As", "In", "Ga", "Pt", "Pt", "Ga", "Ga", "Pt", "Ga", "Ga", "Ga", "Pt", "Ga", "Ga", "Ga", "Ga", "Pt", "Ga", "Pt", "Ga", "Ga", "Ga", "Ga", "Ga", "Ga", "Pt", "Pt", "Pt", "Ga", "Ga", "Ga", "Ga", "Ga", "Ga", "Pt", "Pt", "Pt", "Ga", "Ga", "Ga", "Ga", "Ga", "Ga", "Pt", "Pt", "Pt"], "cartesian_positions_angstrom": [[1.469, 5.209, -16.196], [-3.765, 5.727, -16.244], [-2.3, 1.614, -16.245], [-1.725, 4.106, -16.208], [-3.126, 8.216, -16.158], [4.094, 6.153, -16.17], [-4.433, 3.204, -16.16], [-5.202, 9.71, -16.015], [-5.893, 7.225, -16.087], [-2.149, 6.185, -14.373], [-3.583, 10.273, -14.172], [0.496, 7.244, -14.339], [-0.125, 4.7, -14.26], [-0.804, 2.237, -14.217], [-5.25, 5.09, -14.231], [-1.581, 8.715, -14.141], [-7.46, 6.622, -14.177], [1.881, 3.108, -14.049], [-6.293, 7.833, -11.969], [-2.145, 1.588, -12.024], [-4.203, 6.132, -11.935], [-1.966, 7.623, -11.882], [0.038, 0.051, -11.797], [0.096, 5.851, -11.816], [-2.209, 3.038, -9.799], [-4.308, 4.63, -9.741], [-4.306, 10.688, -9.694], [-2.133, 9.197, -9.747], [-6.48, 9.151, -9.68], [-0.004, 4.508, -9.597], [2.162, 7.656, -7.586], [-2.15, 7.662, -7.574], [-6.451, 7.614, -7.539], [4.319, 6.123, -7.548], [-4.284, 6.102, -7.556], [0.005, 6.14, -7.526], [-2.16, 9.162, -5.399], [-4.319, 4.581, -5.399], [-6.478, 9.162, -5.399], [-4.319, 10.689, -5.399], [-2.16, 3.054, -5.399], [0.0, 4.581, -5.399], [-4.319, 6.108, -3.239], [-2.16, 7.635, -3.239], [-8.638, 6.108, -3.239], [-6.478, 7.635, -3.239], [0.0, 6.108, -3.239], [-2.16, 1.527, -3.239], [-2.16, 9.162, -1.08], [-4.319, 4.581, -1.08], [-6.478, 9.162, -1.08], [-4.319, 10.689, -1.08], [-2.16, 3.054, -1.08], [0.0, 4.581, -1.08], [-4.319, 6.108, 1.08], [-2.16, 7.635, 1.08], [-8.638, 6.108, 1.08], [-6.478, 7.635, 1.08], [0.0, 6.108, 1.08], [-2.16, 1.527, 1.08], [-2.16, 9.162, 3.239], [-4.319, 4.581, 3.239], [-6.478, 9.162, 3.239], [-4.319, 10.689, 3.239], [-2.16, 3.054, 3.239], [0.0, 4.581, 3.239], [-4.319, 6.108, 5.399], [-2.16, 7.635, 5.399], [-8.638, 6.108, 5.399], [-6.478, 7.635, 5.399], [0.0, 6.108, 5.399], [-2.16, 1.527, 5.399], [2.166, 3.081, 7.535], [-2.13, 3.058, 7.547], [-2.167, 9.182, 7.546], [-4.298, 4.567, 7.544], [0.011, 4.606, 7.568], [-4.32, 10.719, 7.594], [-6.483, 7.588, 9.631], [0.015, 6.158, 9.723], [-4.326, 6.113, 9.682], [-2.138, 1.561, 9.713], [-2.152, 7.645, 9.698], [4.296, 6.082, 9.824], [-2.115, 3.122, 11.84], [-2.136, 9.195, 11.826], [-6.353, 8.919, 11.87], [0.21, 4.622, 11.878], [-4.191, 4.773, 11.97], [-4.297, 10.74, 12.045], [-0.284, 2.89, 14.145], [-4.619, 6.088, 14.114], [0.535, 5.648, 14.184], [-1.011, 9.614, 14.236], [-7.33, 5.211, 14.274], [1.152, 8.118, 14.308], [-6.599, 7.656, 14.287], [-1.501, 7.16, 14.199], [2.519, 4.091, 14.468], [-3.778, 4.116, 16.169], [-3.066, 6.59, 16.081], [1.984, 6.192, 16.231], [-0.982, 5.078, 16.202], [-2.429, 9.144, 16.229], [0.411, 0.99, 16.269], [-4.514, 10.708, 16.3], [-5.05, 8.183, 16.253], [-1.695, 2.591, 16.41], [-2.946, 11.267, 18.247], [-0.053, 3.077, 18.301], [-1.617, 7.173, 18.155], [2.557, 4.081, 18.272], [1.064, 8.095, 18.286], [-4.536, 6.082, 18.188], [0.469, 5.604, 18.252], [-0.928, 9.7, 18.254], [-6.612, 7.649, 18.186], [2.064, 6.132, 20.23], [-3.702, 4.14, 20.229], [-5.141, 8.193, 20.229], [-1.035, 5.045, 20.238], [-2.462, 9.145, 20.23], [0.48, 1.022, 20.231], [-3.056, 6.643, 20.229], [-4.497, 10.733, 20.222], [-1.666, 2.521, 20.232], [-1.613, 7.18, 22.299], [-2.937, 11.263, 22.194], [-0.065, 3.09, 22.164], [-4.538, 6.081, 22.268], [2.559, 4.087, 22.183], [1.11, 8.114, 22.224], [-6.62, 7.654, 22.273], [0.48, 5.625, 22.212], [-0.91, 9.696, 22.203]]}}, {"contact_face": "(100)", "contact_strains_percent": [2.9, -3.0], "area_angstrom2": 105.5, "formula": "As56Ga50In56Pt30", "electron_barrier_eV": -0.34, "hole_barrier_eV": 0.59, "interface_energy_J_per_m2": 0.81, "k_mesh": [4, 2, 1], "largest_force_eV_per_angstrom": 0.068, "relaxation_settled": true, "thickest_mixed_layer_angstrom": 0.0, "contact_atoms": 80, "contact_atoms_over_3.6_angstrom_from_the_semiconductors": 44, "structure_from_the_learned_potential": {"lattice_angstrom": [[0.0, 6.108, 0.0], [-17.276, 0.0, 0.0], [-5.091, 0.019, 43.364]], "species": ["Pt", "Pt", "Pt", "Pt", "Pt", "Pt", "Ga", "Ga", "Ga", "Ga", "Ga", "Ga", "Ga", "Ga", "Ga", "Ga", "Ga", "Ga", "Pt", "Pt", "Pt", "Pt", "Pt", "Pt", "In", "Ga", "As", "In", "As", "As", "In", "In", "As", "In", "As", "As", "As", "In", "As", "In", "In", "As", "In", "As", "In", "As", "In", "In", "As", "As", "In", "As", "In", "As", "As", "In", "In", "In", "As", "In", "As", "In", "As", "In", "As", "In", "As", "In", "As", "In", "As", "In", "As", "In", "As", "In", "As", "In", "As", "In", "As", "In", "As", "In", "As", "In", "As", "In", "As", "In", "As", "In", "As", "In", "As", "In", "As", "In", "As", "In", "As", "In", "As", "In", "As", "In", "In", "As", "As", "In", "As", "In", "As", "As", "In", "In", "As", "In", "As", "In", "As", "In", "In", "As", "In", "As", "As", "As", "In", "As", "In", "In", "As", "As", "In", "As", "Ga", "In", "Pt", "Pt", "Pt", "Pt", "Pt", "Pt", "Ga", "Ga", "Ga", "Ga", "Ga", "Ga", "Ga", "Ga", "Ga", "Ga", "Ga", "Ga", "Pt", "Pt", "Pt", "Pt", "Pt", "Pt", "Ga", "Ga", "Ga", "Ga", "Ga", "Ga", "Ga", "Ga", "Ga", "Ga", "Ga", "Ga", "Pt", "Pt", "Pt", "Pt", "Pt", "Pt", "Ga", "Ga", "Ga", "Ga", "Ga", "Ga", "Ga", "Ga", "Ga", "Ga", "Ga", "Ga"], "cartesian_positions_angstrom": [[-0.933, 3.662, -18.785], [-12.349, 3.793, -18.719], [-3.737, 0.567, -18.722], [-15.303, 0.792, -18.702], [-6.699, 3.613, -18.619], [-9.553, 0.612, -18.592], [-13.886, 5.266, -17.396], [-16.725, 5.215, -17.408], [-5.162, 5.141, -17.266], [-2.251, 5.21, -17.278], [-8.012, 5.272, -17.192], [-5.151, 2.058, -17.181], [-13.864, 2.38, -17.182], [-16.695, 2.381, -17.17], [-11.077, 2.122, -17.138], [-8.044, 2.039, -17.047], [-2.252, 2.065, -17.174], [-11.061, 5.32, -17.042], [-9.553, 3.699, -15.884], [-3.736, 3.616, -15.773], [-12.748, 0.649, -15.715], [-6.504, 0.574, -15.668], [-0.532, 0.626, -15.704], [-15.284, 4.027, -15.695], [-15.293, 1.445, -14.599], [-2.337, 5.482, -14.567], [-8.0, 4.924, -14.39], [-11.495, 2.725, -14.258], [-4.796, 5.405, -14.229], [-13.262, 4.778, -14.232], [-6.17, 2.902, -14.179], [-1.733, 2.585, -14.192], [-17.18, 4.724, -14.032], [-8.583, 0.068, -12.038], [-10.859, 1.462, -11.999], [-15.1, 1.542, -11.913], [-6.454, 1.672, -11.84], [-13.042, 6.013, -11.846], [-2.07, 1.514, -11.788], [-17.174, 6.074, -11.684], [-4.322, 0.142, -11.674], [-8.674, 4.654, -9.824], [-10.758, 3.007, -9.815], [-12.917, 4.519, -9.701], [-15.083, 3.036, -9.708], [-4.315, 4.578, -9.664], [-6.532, 3.141, -9.666], [-2.152, 3.069, -9.659], [-17.25, 4.521, -9.604], [-10.786, 1.548, -7.594], [-8.663, 6.098, -7.579], [-6.504, 1.537, -7.566], [-12.921, 6.094, -7.563], [-15.085, 1.506, -7.559], [-2.158, 1.514, -7.538], [-4.335, 0.03, -7.523], [-17.256, 0.021, -7.514], [-10.797, 3.054, -5.399], [-12.957, 4.581, -5.399], [-6.478, 3.054, -5.399], [-8.638, 4.581, -5.399], [-2.16, 3.054, -5.399], [-4.319, 4.581, -5.399], [-15.116, 3.054, -5.399], [0.0, 4.581, -5.399], [-8.638, 0.0, -3.239], [-10.797, 1.527, -3.239], [-4.319, 0.0, -3.239], [-6.478, 1.527, -3.239], [0.0, 0.0, -3.239], [-2.16, 1.527, -3.239], [-12.957, 0.0, -3.239], [-15.116, 1.527, -3.239], [-6.478, 3.054, -1.08], [-8.638, 4.581, -1.08], [-2.16, 3.054, -1.08], [-4.319, 4.581, -1.08], [-15.116, 3.054, -1.08], [0.0, 4.581, -1.08], [-10.797, 3.054, -1.08], [-12.957, 4.581, -1.08], [-4.319, 0.0, 1.08], [-6.478, 1.527, 1.08], [0.0, 0.0, 1.08], [-2.16, 1.527, 1.08], [-12.957, 0.0, 1.08], [-15.116, 1.527, 1.08], [-8.638, 0.0, 1.08], [-10.797, 1.527, 1.08], [-2.16, 3.054, 3.239], [-4.319, 4.581, 3.239], [-15.116, 3.054, 3.239], [0.0, 4.581, 3.239], [-10.797, 3.054, 3.239], [-12.957, 4.581, 3.239], [-6.478, 3.054, 3.239], [-8.638, 4.581, 3.239], [0.0, 0.0, 5.399], [-2.16, 1.527, 5.399], [-12.957, 0.0, 5.399], [-15.116, 1.527, 5.399], [-8.638, 0.0, 5.399], [-10.797, 1.527, 5.399], [-4.319, 0.0, 5.399], [-6.478, 1.527, 5.399], [-2.142, 3.076, 7.513], [-6.499, 3.087, 7.52], [-4.321, 4.569, 7.537], [-17.248, 4.562, 7.56], [-15.084, 3.041, 7.562], [-8.668, 4.594, 7.568], [-10.827, 3.047, 7.578], [-12.95, 4.605, 7.596], [-2.14, 1.475, 9.608], [-4.318, 0.025, 9.65], [-8.702, 0.096, 9.662], [-6.483, 1.531, 9.665], [-17.249, 6.097, 9.705], [-15.083, 1.471, 9.705], [-12.926, 6.064, 9.817], [-10.843, 1.605, 9.825], [-6.493, 3.214, 11.665], [-2.062, 3.032, 11.685], [-4.236, 4.578, 11.781], [-15.207, 2.961, 11.851], [-8.63, 4.736, 11.837], [-17.262, 4.601, 11.912], [-13.027, 4.52, 12.004], [-10.752, 3.124, 12.04], [-2.065, 1.693, 14.038], [-3.899, 5.67, 14.173], [-8.345, 5.961, 14.179], [-15.426, 1.726, 14.237], [-6.976, 2.372, 14.218], [-13.668, 5.772, 14.267], [-10.185, 1.86, 14.389], [-4.511, 2.462, 14.552], [-0.174, 4.516, 14.603], [-0.17, 0.99, 15.701], [-2.698, 3.706, 15.689], [-8.712, 3.624, 15.656], [-14.926, 3.699, 15.735], [-5.908, 0.591, 15.748], [-11.725, 0.622, 15.893], [-13.247, 2.238, 17.052], [-4.422, 5.152, 17.143], [-10.247, 5.062, 17.074], [-13.251, 5.16, 17.157], [-1.585, 5.454, 17.17], [-16.033, 5.443, 17.193], [-7.352, 5.141, 17.13], [-10.214, 2.222, 17.195], [-4.425, 2.19, 17.247], [-7.357, 2.086, 17.245], [-1.609, 2.204, 17.402], [-16.055, 2.209, 17.43], [-11.761, 3.63, 18.631], [-8.899, 0.561, 18.605], [-0.181, 3.869, 18.725], [-5.939, 3.653, 18.664], [-14.524, 0.719, 18.754], [-3.108, 0.651, 18.76], [-7.454, 2.15, 20.13], [-4.555, 5.207, 20.158], [-13.131, 2.201, 20.271], [-10.326, 5.19, 20.131], [-1.638, 2.266, 20.21], [-15.987, 5.311, 20.244], [-4.521, 2.193, 20.236], [-1.641, 5.3, 20.244], [-10.315, 2.092, 20.15], [-7.449, 5.163, 20.115], [-16.027, 2.278, 20.235], [-13.141, 5.196, 20.159], [-8.928, 3.644, 21.629], [-6.039, 0.623, 21.611], [-14.564, 3.731, 21.744], [-11.715, 0.598, 21.704], [-3.096, 3.758, 21.716], [-0.187, 0.746, 21.688], [-7.452, 5.18, 23.074], [-4.589, 2.182, 23.096], [-13.162, 5.249, 23.24], [-10.314, 2.151, 23.221], [-1.665, 5.344, 23.145], [-16.015, 2.209, 23.251], [-4.549, 5.306, 23.151], [-1.624, 2.268, 23.19], [-10.312, 5.146, 23.184], [-7.459, 2.144, 23.135], [-16.032, 5.307, 23.153], [-13.179, 2.115, 23.218]]}, "structure_relaxed_in_r2scan": {"lattice_angstrom": [[0.0, 6.108, 0.0], [-17.276, 0.0, 0.0], [-5.059, 0.026, 43.3]], "species": ["Pt", "Pt", "Pt", "Pt", "Pt", "Pt", "Ga", "Ga", "Ga", "Ga", "Ga", "Ga", "Ga", "Ga", "Ga", "Ga", "Ga", "Ga", "Pt", "Pt", "Pt", "Pt", "Pt", "Pt", "In", "Ga", "As", "In", "As", "As", "In", "In", "As", "In", "As", "As", "As", "In", "As", "In", "In", "As", "In", "As", "In", "As", "In", "In", "As", "As", "In", "As", "In", "As", "As", "In", "In", "In", "As", "In", "As", "In", "As", "In", "As", "In", "As", "In", "As", "In", "As", "In", "As", "In", "As", "In", "As", "In", "As", "In", "As", "In", "As", "In", "As", "In", "As", "In", "As", "In", "As", "In", "As", "In", "As", "In", "As", "In", "As", "In", "As", "In", "As", "In", "As", "In", "In", "As", "As", "In", "As", "In", "As", "As", "In", "In", "As", "In", "As", "In", "As", "In", "In", "As", "In", "As", "As", "As", "In", "As", "In", "In", "As", "As", "In", "As", "Ga", "In", "Pt", "Pt", "Pt", "Pt", "Pt", "Pt", "Ga", "Ga", "Ga", "Ga", "Ga", "Ga", "Ga", "Ga", "Ga", "Ga", "Ga", "Ga", "Pt", "Pt", "Pt", "Pt", "Pt", "Pt", "Ga", "Ga", "Ga", "Ga", "Ga", "Ga", "Ga", "Ga", "Ga", "Ga", "Ga", "Ga", "Pt", "Pt", "Pt", "Pt", "Pt", "Pt", "Ga", "Ga", "Ga", "Ga", "Ga", "Ga", "Ga", "Ga", "Ga", "Ga", "Ga", "Ga"], "cartesian_positions_angstrom": [[-0.932, 3.644, -18.798], [-12.308, 3.765, -18.665], [-3.755, 0.571, -18.688], [-15.289, 0.748, -18.672], [-6.732, 3.619, -18.611], [-9.563, 0.632, -18.579], [-13.878, 5.221, -17.369], [-16.741, 5.179, -17.409], [-5.174, 5.131, -17.274], [-2.27, 5.172, -17.317], [-8.035, 5.276, -17.184], [-5.184, 2.064, -17.169], [-13.874, 2.388, -17.159], [-16.679, 2.386, -17.202], [-11.069, 2.1, -17.101], [-8.013, 2.018, -17.038], [-2.272, 2.072, -17.164], [-11.059, 5.323, -17.028], [-9.545, 3.69, -15.865], [-3.769, 3.586, -15.756], [-12.75, 0.643, -15.739], [-6.489, 0.538, -15.665], [-0.499, 0.656, -15.735], [-15.298, 4.038, -15.666], [-15.292, 1.443, -14.625], [-2.321, 5.467, -14.694], [-7.954, 4.91, -14.386], [-11.513, 2.691, -14.288], [-4.72, 5.448, -14.206], [-13.241, 4.77, -14.251], [-6.096, 2.888, -14.21], [-1.711, 2.576, -14.212], [-17.186, 4.759, -14.042], [-8.591, 0.052, -12.073], [-10.865, 1.467, -11.991], [-15.115, 1.569, -11.91], [-6.473, 1.679, -11.84], [-13.065, 6.028, -11.883], [-2.091, 1.529, -11.78], [-17.189, 6.094, -11.703], [-4.348, 0.144, -11.67], [-8.679, 4.666, -9.824], [-10.765, 3.011, -9.823], [-12.922, 4.539, -9.714], [-15.085, 3.053, -9.715], [-4.32, 4.58, -9.656], [-6.54, 3.142, -9.676], [-2.147, 3.076, -9.667], [-17.254, 4.543, -9.61], [-10.791, 1.555, -7.591], [-8.666, 6.101, -7.585], [-6.508, 1.542, -7.562], [-12.925, 6.097, -7.573], [-15.088, 1.517, -7.559], [-2.161, 1.523, -7.535], [-4.336, 0.032, -7.53], [-17.258, 0.027, -7.522], [-10.797, 3.054, -5.399], [-12.957, 4.581, -5.399], [-6.478, 3.054, -5.399], [-8.638, 4.581, -5.399], [-2.16, 3.054, -5.399], [-4.319, 4.581, -5.399], [-15.116, 3.054, -5.399], [0.0, 4.581, -5.399], [-8.638, 0.0, -3.239], [-10.797, 1.527, -3.239], [-4.319, 0.0, -3.239], [-6.478, 1.527, -3.239], [0.0, 0.0, -3.239], [-2.16, 1.527, -3.239], [-12.957, 0.0, -3.239], [-15.116, 1.527, -3.239], [-6.478, 3.054, -1.08], [-8.638, 4.581, -1.08], [-2.16, 3.054, -1.08], [-4.319, 4.581, -1.08], [-15.116, 3.054, -1.08], [0.0, 4.581, -1.08], [-10.797, 3.054, -1.08], [-12.957, 4.581, -1.08], [-4.319, 0.0, 1.08], [-6.478, 1.527, 1.08], [0.0, 0.0, 1.08], [-2.16, 1.527, 1.08], [-12.957, 0.0, 1.08], [-15.116, 1.527, 1.08], [-8.638, 0.0, 1.08], [-10.797, 1.527, 1.08], [-2.16, 3.054, 3.239], [-4.319, 4.581, 3.239], [-15.116, 3.054, 3.239], [0.0, 4.581, 3.239], [-10.797, 3.054, 3.239], [-12.957, 4.581, 3.239], [-6.478, 3.054, 3.239], [-8.638, 4.581, 3.239], [0.0, 0.0, 5.399], [-2.16, 1.527, 5.399], [-12.957, 0.0, 5.399], [-15.116, 1.527, 5.399], [-8.638, 0.0, 5.399], [-10.797, 1.527, 5.399], [-4.319, 0.0, 5.399], [-6.478, 1.527, 5.399], [-2.144, 3.082, 7.522], [-6.5, 3.088, 7.53], [-4.324, 4.578, 7.536], [-17.25, 4.574, 7.562], [-15.089, 3.042, 7.575], [-8.672, 4.599, 7.566], [-10.829, 3.048, 7.587], [-12.955, 4.611, 7.592], [-2.144, 1.494, 9.615], [-4.314, 0.027, 9.665], [-8.709, 0.093, 9.683], [-6.488, 1.532, 9.659], [-17.253, 6.108, 9.722], [-15.089, 1.489, 9.722], [-12.933, 6.064, 9.827], [-10.848, 1.615, 9.831], [-6.515, 3.206, 11.671], [-2.084, 3.047, 11.708], [-4.261, 4.592, 11.781], [-15.228, 2.979, 11.892], [-8.646, 4.735, 11.851], [-17.284, 4.626, 11.92], [-13.032, 4.53, 11.999], [-10.765, 3.107, 12.085], [-2.085, 1.718, 14.053], [-3.868, 5.645, 14.21], [-8.274, 5.945, 14.219], [-15.419, 1.744, 14.273], [-6.907, 2.394, 14.203], [-13.727, 5.73, 14.304], [-10.146, 1.846, 14.411], [-4.505, 2.418, 14.686], [-0.188, 4.518, 14.641], [-0.192, 0.995, 15.695], [-2.687, 3.724, 15.736], [-8.682, 3.585, 15.676], [-14.944, 3.711, 15.779], [-5.95, 0.536, 15.753], [-11.752, 0.636, 15.88], [-13.276, 2.252, 17.055], [-4.449, 5.157, 17.158], [-10.232, 5.058, 17.05], [-13.265, 5.168, 17.133], [-1.586, 5.448, 17.209], [-16.058, 5.464, 17.203], [-7.389, 5.142, 17.167], [-10.244, 2.219, 17.194], [-4.442, 2.168, 17.306], [-7.366, 2.066, 17.284], [-1.627, 2.169, 17.416], [-16.054, 2.17, 17.42], [-11.786, 3.659, 18.587], [-8.937, 0.558, 18.618], [-0.167, 3.826, 18.716], [-5.958, 3.644, 18.669], [-14.497, 0.706, 18.745], [-3.116, 0.63, 18.779], [-7.48, 2.128, 20.156], [-4.551, 5.185, 20.167], [-13.136, 2.229, 20.242], [-10.332, 5.173, 20.15], [-1.612, 2.212, 20.219], [-15.992, 5.311, 20.229], [-4.524, 2.186, 20.23], [-1.614, 5.299, 20.226], [-10.312, 2.151, 20.108], [-7.449, 5.175, 20.131], [-16.011, 2.233, 20.244], [-13.142, 5.19, 20.163], [-8.932, 3.654, 21.644], [-6.013, 0.623, 21.607], [-14.563, 3.744, 21.72], [-11.707, 0.638, 21.637], [-3.046, 3.733, 21.656], [-0.172, 0.717, 21.717], [-7.44, 5.192, 23.056], [-4.539, 2.175, 23.059], [-13.13, 5.266, 23.199], [-10.315, 2.151, 23.199], [-1.636, 5.28, 23.121], [-15.997, 2.198, 23.198], [-4.511, 5.275, 23.086], [-1.601, 2.279, 23.172], [-10.324, 5.184, 23.147], [-7.446, 2.144, 23.099], [-16.002, 5.302, 23.136], [-13.154, 2.139, 23.15]]}}], "notes_on_the_results": {"notes": ["at electron barriers under 0.11 eV the Fermi level is inside r²SCAN's own conduction band, whose electrons may hold the barrier up", "the search could add or remove atoms at the chemical potentials given, as if from a reservoir, and the interface energy includes what that gained; had the two crystals been their only source, with pure elements left over, the same cells would give 0.96 J/m², or less if those elements reacted in turn"]}, "run_times": ["structure search with the learned potential PET-MAD, 4 runs (90 to 193 atoms): 456 to 1,187 s each on 16 vCPUs (AMD EPYC).", "r²SCAN relaxation in our DFT code, 2 runs (90 to 135 atoms): 89 to 171 s each on 16 vCPUs (AMD EPYC).", "r²SCAN single point in our DFT code (90 atoms): 302 s on 16 vCPUs (AMD EPYC).", "r²SCAN relaxation in our DFT code, 2 runs (192 to 193 atoms): 173 to 236 s each on 60 vCPUs (AMD EPYC).", "r²SCAN single point in our DFT code, 3 runs (135 to 193 atoms): 215 to 346 s each on 60 vCPUs (AMD EPYC, Intel Xeon)."]}